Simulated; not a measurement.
{"formula": "CuMnSn2Se5", "space_group": "Cmc2_1", "property": "orbital make-up of the electronic states", "method": {"name": "r²SCAN, with Löwdin's projections of the states", "program": "our DFT code", "known_error": "In our tests on 61 crystals, our DFT code and VASP agreed within 0.05 eV on a centre and 1 point on a share nine times in ten, but another choice of orbitals often changes a share by 10 to 60% of itself, and typically moves a centre by 0.1 eV, or by 0.3 for an early metal's d and 0.7 for a metal's p."}, "notes": ["Our DFT code projects the states on free atoms' orbitals, made orthogonal by Löwdin's method, and our own script averages over energy, so counts and shares are approximate.", "A shell's centre is the mean energy of the middle 80% of its filled states, over all its element's atoms, and its marks are the means around their 10% and 90% points. Its count includes its share of the bonds, so a formally empty shell has one too.", "Energies are from the Fermi level, and states are counted down to −12 eV, or −17 for Sn 5s, Sn 5p and Se 4p. A shell may have gaps between its marks, so its centre is a mean and needn't be a level. Weight in a distant band can pull a mark far out, and the centre too.", "Densities of states are of both spins, and are converged to about 5%, except beside narrow peaks and in dips. Those at the Fermi level are averaged over about 0.1 eV, so beside a steep edge they take in its tail.", "The rest of the states lies in shells that aren't named, such as most elements' outer s, or in no orbital, as between the atoms. Most metals' empty p shells aren't projected on, so their neighbours' counts and shares take in part of that weight.", "These states are calculated without spin–orbit coupling, which would split Se 4p and Sn 5p.", "The remaining notes are on the crystal's structure and ground state.", "A non-collinear magnetic order, of which none was calculated, may be lower.", "Without a U, r²SCAN can turn an insulating sulfide or selenide with moments into a metal, as r²SCAN did GaV₄S₈ in our tests, though most such metals had no gap in HSE06 either.", "r²SCAN can give a metal moments that are too large, or that the real one lacks, and can choose the wrong order."], "structure": {"cell": {"a": 3.804, "b": 17.121, "c": 12.949}, "sites": [["Cu", "4a", 0, 0.082, 0], ["Mn", "4a", 0, 0.2722, 0.4211], ["Sn", "4a", 0, 0.3946, 0.1815], ["Sn", "4a", 0, 0.4081, 0.8156], ["Se", "4a", 0, 0.021, 0.1657], ["Se", "4a", 0, 0.1257, 0.4562], ["Se", "4a", 0, 0.2154, 0.047], ["Se", "4a", 0, 0.2416, 0.7856], ["Se", "4a", 0, 0.4363, 0.3903]], "relaxed_in": "r²SCAN", "starting_structure": "a calculated one from the Alexandria database"}, "values": {"filled_shells": {"Cu 3d": {"electrons_per_atom": 9.6, "centre_eV": -2.35, "lower_mark_eV": -3.7, "upper_mark_eV": -0.9}, "Mn 3d": {"electrons_per_atom": 5.3, "centre_eV": -3.38, "lower_mark_eV": -4.5, "upper_mark_eV": -1.6}, "Sn 5s": {"electrons_per_atom": 1.7, "centre_eV": -6.25, "lower_mark_eV": -9.7, "upper_mark_eV": -1.2}, "Sn 5p": {"electrons_per_atom": 1.8, "centre_eV": null, "lower_mark_eV": null, "upper_mark_eV": -1.1}, "Se 4p": {"electrons_per_atom": 4.6, "centre_eV": -3.03, "lower_mark_eV": -5.6, "upper_mark_eV": -0.8}}, "states_at_the_fermi_level_per_eV_per_atom": 0.43, "mean_states_per_eV_per_atom_in_ranges_from_the_fermi_level": {"−1.5 to 0 eV": 0.63, "−0.3 to 0 eV": 0.53, "0 to 0.3 eV": 0.41, "0 to 1.5 eV": 0.24}, "shares_at_the_fermi_level_percent": {"Se 4p": 60, "Cu 3d": 14, "Mn 3d": 8, "Sn 5s": 7, "Sn 5p": 6, "the rest": 4}, "states_at_the_fermi_level_per_eV_per_atom_of_its_element": {"Cu 3d": 0.56, "Mn 3d": 0.33, "Sn 5s": 0.13, "Sn 5p": 0.13, "Se 4p": 0.47}}, "ground_state": {"method": "r²SCAN", "program": "our DFT code", "energy_above_hull_meV_per_atom": 125, "magnetic_order": "ferromagnetic"}, "notes_on_the_results": {"notes": ["Part of Sn 5p lies far down, among the s bands, which pull its lower mark down to −13.4 eV, and can pull its centre too, which comes out at −4.63 eV, so neither is given as a value.", "Within 1.5 eV of the Fermi level the density of states, per eV and atom and averaged over about 0.1 eV, is highest (0.95) at the lower end of that range. Within 1.5 eV of the Fermi level it is lowest (0.022) at +1.25 eV."]}, "run_times": {"this_property": ["Our DFT code, r²SCAN single point with density of states (18 atoms, 300 k-points, 1,620-point k-mesh for the density of states, spin-polarised): 12 min on 16 vCPUs (AMD EPYC)."]}}